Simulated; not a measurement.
{"formula": "CrN", "space_group": "Fm-3m", "property": "a calculation that gave no result", "of": {"calculation": "a search for hops corrected by DFT", "settings": {"ion": "Cr", "by": "vacancy", "directions": 1}}, "method": {"name": "a search for hops corrected by DFT, for the crystal as relaxed in r²SCAN", "program": "UPET 0.3.1, and the DFT code"}, "notes": ["The remaining notes are on the crystal's structure and ground state.", "r²SCAN can choose the wrong magnetic order, or give one to a crystal that really has none."], "caution": "The crystal's structure or ground state is in some doubt; see the notes after the results.", "structure": {"cell": {"a": 4.142}, "sites": [["Cr", "4a", 0, 0, 0], ["N", "4b", 0.5, 0.5, 0.5]], "relaxed_in": "r²SCAN", "starting_structure": "a measured one from the Crystallography Open Database"}, "ground_state": {"method": "r²SCAN", "program": "dft", "energy_above_hull_meV_per_atom": 0, "magnetic_order": "antiferromagnetic"}, "notes_on_the_results": {"notes": ["No barrier is given for Cr by vacancies, since DFT didn't settle the vacancy in 10 steps from the learned potential's structure. The search ran in the learned potential PET-OMat, in a supercell of 64 atoms that repeats every 8.3 Å, with the crystal's lattice held. The vacancy is made by removing Cr³⁺, against a uniform background charge. The crystal's gap is too narrow to tell whether the vacancy keeps that charge, or passes some of it to the bands. Energies are counted from the vacancy's lowest form, and the potential's values, in the same supercell, are in brackets. Those come from structures that the potential relaxed and DFT didn't. The hop calculated in r²SCAN is one of 2.93 Å along ⟨110⟩, with its saddle at 3.78 eV (1.28). DFT's steps broke off before they had settled the lowest vacancy and the saddle at 3.78 eV, so each of those energies is only the last step's, and is no result. The potential's own energies, on structures that it relaxed and DFT didn't, give 1.28 eV in this supercell. Taken as they stand, DFT's give a path in all three directions at 3.78 eV. That figure comes from a run that broke down, so it is no result. For such a defect a potential can be much farther from DFT than for a simple ion in a salt. In the supercell the potential has 1.28 eV for the saddle that limits its own easiest path, and on the same structures, with no atom moved, a second potential, MACE-MPA-0, has 0.64 eV.", "The remaining notes are on the crystal's structure and ground state.", "In its magnetic order, a distortion strains the crystal by up to 1.7% and shifts atoms by up to 0.08 Å, which is averaged out in the structure that is given.", "Calculated moments can open a gap as narrow as this crystal's in one that is really a metal, as r²SCAN's do in TaSe₂, though a real gap may also be wider."]}, "run_times": {"this_calculation": ["The learned potential PET-OMat, relaxations and nudged elastic bands for a vacancy's hops (63 atoms, at least 1 path, minima and saddles relaxed again with 255 atoms): 68 s on 16 vCPUs (Intel Xeon).", "The learned potential PET-OMat, finite-difference Hessian to precondition DFT's steps, 2 runs (63 atoms): 36 to 38 s each on 4 vCPUs (AMD EPYC).", "r²SCAN single point, 22 runs (63 atoms, 2×2×2 k-mesh, spin-polarised, charged cell): 17 to 28 s each on 16 vCPUs (AMD EPYC), summing to 8.4 min.", "Together these used 2.6 vCPU-hours."]}}